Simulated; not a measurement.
{"formula": "Y3Rh4Zn", "space_group": "P4/mmm", "property": "electric field gradients and quadrupole couplings", "method": {"name": "r²SCAN", "program": "dft", "known_error": "In our tests on 74 crystals, 83 quadrupole couplings of various elements lay typically 10% from the measured ones, and within 25% four times in five, though small ones can be far off."}, "notes": ["The gradients are for atoms at rest. Vzz is the tensor's principal value of largest size. A coupling is the size of eQVzz/h, for the isotope's tabulated quadrupole moment Q (Stone, IAEA, INDC(NDS)-0833, 2021). A site's number counts its element's sites in the structure's order."], "caution": "Some of these results are doubtful; see the notes after them.", "values": {"sites": {"Y1": {"Vzz_1e21_V_per_m2": -1.26, "asymmetry": 0.0}, "Y2": {"Vzz_1e21_V_per_m2": -1.58, "asymmetry": 0.0}, "Rh1": {"Vzz_1e21_V_per_m2": 1.19, "asymmetry": 0.0}, "Rh2": {"Vzz_1e21_V_per_m2": -1.64, "asymmetry": 0.0}, "Zn": {"Vzz_1e21_V_per_m2": -0.39, "asymmetry": 0.0, "Vzz_axis": "along c (towards a neighbouring Y)", "isotope": "67Zn", "quadrupole_coupling_size_MHz": 1.16, "highest_NQR_line_MHz": 0.348}}}, "structure": {"cell": {"a": 3.339, "c": 13.055}, "sites": [["Y", "1a", 0, 0, 0], ["Y", "2g", 0, 0, 0.2673], ["Rh", "2h", 0.5, 0.5, 0.1322], ["Rh", "2h", 0.5, 0.5, 0.3964], ["Zn", "1b", 0, 0, 0.5]], "relaxed_in": "r²SCAN", "starting_structure": "a calculated one from the Alexandria database"}, "ground_state": {"method": "r²SCAN", "program": "dft", "energy_above_hull_meV_per_atom": 55, "magnetic_order": "none"}, "notes_on_the_results": {"notes": ["At Y1, Y2, Rh1 and Rh2, a coarser mesh of k-points may change the gradient by up to a quarter, or by 0.04 × 10²¹ V/m² where it is small."]}, "run_times": {"this_property": ["r²SCAN single point with electric field gradients (8 atoms, 2,704 k-points): 20 s on 16 vCPUs (Intel Xeon).", "r²SCAN single point with electric field gradients (8 atoms, 1,350 k-points): 44 s on 4 vCPUs (Intel Xeon).", "Together these used 8.3 vCPU-minutes."]}}